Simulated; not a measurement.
{"formula": "Sr3Pd2Zn9", "space_group": "Immm", "property": "orbital make-up of the electronic states", "method": {"name": "r²SCAN, with Löwdin's projections of the states", "program": "our DFT code", "known_error": "In our tests on 61 crystals, our DFT code and VASP agreed within 0.05 eV on a centre and 1 point on a share nine times in ten, but another choice of orbitals often changes a share by 10 to 60% of itself, and typically moves a centre by 0.1 eV, or by 0.3 for an early metal's d and 0.7 for a metal's p."}, "notes": ["Our DFT code projects the states on free atoms' orbitals, made orthogonal by Löwdin's method, and our own script averages over energy, so counts and shares are approximate.", "A shell's centre is the mean energy of the middle 80% of its filled states, over all its element's atoms, and its marks are the means around their 10% and 90% points. Its count includes its share of the bonds, so a formally empty shell has one too.", "In our tests against measurement (in arXiv:1505.05245 and arXiv:2007.11150), r²SCAN put the d states of Zn and Cd 1.6 to 3.2 eV too high.", "Energies are from the Fermi level, and states are counted down to −12 eV, or −17 for Zn 3d. A shell may have gaps between its marks, so its centre is a mean and needn't be a level. Weight in a distant band can pull a mark far out, and the centre too.", "Densities of states are of both spins, and are converged to about 5%, except beside narrow peaks and in dips. Those at the Fermi level are averaged over about 0.1 eV, so beside a steep edge they take in its tail.", "The empty d shell of Sr is projected on for the shares, and not for the counts.", "The d shell of Sr is wide enough to take in part of the neighbours' states, so its weight at the Fermi level can be too high."], "caution": "Some of these results are doubtful; see the notes after them.", "values": {"filled_shells": {"Pd 4d": {"electrons_per_atom": 9.6, "centre_eV": -3.01, "lower_mark_eV": -4.4, "upper_mark_eV": -2.0}, "Zn 3d": {"electrons_per_atom": 10.0, "centre_eV": -7.4, "lower_mark_eV": -7.8, "upper_mark_eV": -7.0}}, "states_at_the_fermi_level_per_eV_per_atom": 0.44, "mean_states_per_eV_per_atom_in_ranges_from_the_fermi_level": {"−1.5 to 0 eV": 0.4, "−0.3 to 0 eV": 0.47, "0 to 0.3 eV": 0.43, "0 to 1.5 eV": 0.43}, "shares_at_the_fermi_level_percent": {"Sr 4d": 33, "Pd 4d": 6, "Zn 3d": 1, "the rest": 60}, "states_at_the_fermi_level_per_eV_per_atom_of_its_element": {"Sr 4d": 0.69, "Pd 4d": 0.18, "Zn 3d": 0.007}}, "structure": {"cell": {"a": 4.414, "b": 9.396, "c": 13.275}, "sites": [["Sr", "2a", 0, 0, 0], ["Sr", "4i", 0, 0, 0.3019], ["Pd", "4h", 0, 0.1973, 0.5], ["Zn", "2d", 0.5, 0, 0.5], ["Zn", "8l", 0, 0.2853, 0.1185], ["Zn", "8l", 0, 0.349, 0.3359]], "relaxed_in": "r²SCAN", "starting_structure": "a calculated one from the Alexandria database"}, "ground_state": {"method": "r²SCAN", "program": "our DFT code", "energy_above_hull_meV_per_atom": 50, "magnetic_order": "none"}, "notes_on_the_results": {"notes": ["Within 1.5 eV of the Fermi level the density of states, per eV and atom and averaged over about 0.1 eV, is highest (0.49) at +0.80 eV. Within 1.5 eV of the Fermi level it is lowest (0.30) at −1.05 eV.", "The rest of the states lies in shells that aren't named, such as most elements' outer s, or in no orbital, as between the atoms. At the Fermi level it is so large that the named shells are a poor description. Most metals' empty p shells aren't projected on, so their neighbours' counts and shares take in part of that weight."]}, "run_times": {"this_property": ["Our DFT code, r²SCAN single point with density of states, 2 runs (14 atoms, 9×9×9 k-mesh, 17×17×17 k-mesh for the density of states): 2.0 to 2.6 min each on 16 vCPUs.", "Of these, the runs added for the analysis of the shells (methods run: r²SCAN) used 41 vCPU-minutes.", "Of these, the runs added for the analysis of the Fermi level (methods run: r²SCAN) used 31 vCPU-minutes.", "A calculation may also rest on runs that weren't added for it."]}}